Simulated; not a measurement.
{"formula": "Zr3Ti2Al4", "space_group": "C2/m", "property": "relaxed structure and formation energy", "method": {"name": "r²SCAN", "program": "dft", "known_error": "On alloys and other crystals with few anions or none in our tests, it missed measured formation enthalpies by 0.05 eV per atom and volumes by 1.5% on average. Its competing phases and elements may have used any of our builds. Put on one zero, their energies agreed within 0.13 meV per atom in nine of ten, but about one magnetic run in fifty ended in another state."}, "notes": ["A learned potential took the relaxation's first steps, and DFT finished it. No distortion of lower symmetry was looked for, except any that an order of spins or orbitals brings, so the crystal may be unstable against one.", "The hull is built from a list of measured and predicted phases of these elements, in the same method. Most of those were relaxed by a learned potential and then loosely by DFT, which in a few left the potential's cell as it was.", "In our tests the cohesive energies of 22 transition metals missed by 0.4 eV per atom on average, and a compound carries its elements' errors in proportion.", "The states at the Fermi level are averaged over about 0.1 eV.", "A label such as Zr1 counts that element's sites, in the structure's order.", "The formation energy is relative to ω-Zr (lower in r²SCAN than its usual form), ω-Ti (lower in r²SCAN than its usual form) and fcc Al.", "Our list of phases has no other structure of this formula, so none was compared."], "caution": "Some of these results are doubtful; see the notes after them.", "structure": {"cell": {"a": 10.275, "b": 4.504, "c": 8.54, "beta": 121.24}, "sites": [["Zr", "2a", 0, 0, 0], ["Zr", "4i", 0.3406, 0, 0.3249], ["Ti", "4i", 0.3538, 0, 0.6837], ["Al", "4i", 0.0476, 0, 0.3818], ["Al", "4i", 0.2929, 0, 0.9553]], "relaxed_in": "r²SCAN", "before_relaxation": {"source": "a calculated one from the Alexandria database", "space_group": "C2/m", "cell": {"a": 10.333, "b": 4.502, "c": 8.551, "beta": 121.48}, "sites": [["Zr", "2a", 0, 0, 0], ["Zr", "4i", 0.3427, 0, 0.325], ["Ti", "4i", 0.3589, 0, 0.689], ["Al", "4i", 0.0536, 0, 0.3871], ["Al", "4i", 0.294, 0, 0.9555]]}}, "values": {"formation_energy_eV_per_atom": -0.379, "energy_above_hull_meV_per_atom": 98, "cohesive_energy_eV_per_atom": 4.91, "band_gap_eV": 0.0, "states_at_fermi_level_per_eV_per_atom": 0.52, "unenhanced_sommerfeld_coefficient_mJ_per_K2_per_mol_of_atoms": 1.22, "density_g_per_cm3": 4.69, "volume_Å3_per_atom": 18.77, "magnetic_order": "antiferromagnetic", "kind_of_order_is_decided_in_this_method": true, "net_moment_μB_per_formula_unit": 0.0, "dimensions_of_bonding": 3, "is_polar": false, "nearest_neighbours_Å": {"Ti–Al": 2.65, "Al–Al": 2.66, "Zr–Al": 2.93}, "neighbours": {"Zr1": "8 Al (4 at 2.98, 2 at 3.04 and 2 at 3.22 Å), 2 Zr at 3.14 Å and 4 Ti at 3.23 Å", "Zr2": "8 Al at 2.93 to 3.29 Å, 4 Ti (2 at 2.99, 1 at 3.00 and 1 at 3.18 Å) and 2 Zr at 3.08 and 3.14 Å", "Ti": "5 Al (4 at 2.65 to 2.85 and 1 at 3.33 Å) and 6 Zr at 2.99 to 3.23 Å", "Al1": "3 Ti (2 at 2.65 and 1 at 2.85 Å), 2 Al at 2.66 and 3.18 Å and 6 Zr at 2.96 to 3.29 Å", "Al2": "3 Al (2 at 2.67 and 1 at 3.18 Å), 2 Ti at 2.70 and 3.33 Å and 6 Zr at 2.93 to 3.22 Å"}, "shortest_distances_of_other_pairs_Å": {"Ti–Ti": 3.54}, "lowest_mixture_of_other_formulas": [{"formula": "Zr6Al7", "space_group": "R-3m", "share_of_atoms": 0.626, "formation_energy_eV_per_atom": -0.558, "structure_is_by_analogy": true}, {"formula": "Ti3Al", "space_group": "P6_3/mmc", "share_of_atoms": 0.296, "formation_energy_eV_per_atom": -0.296, "structure_is_from": "the Materials Project"}, {"formula": "Zr4Al3", "space_group": "P6/mmm", "share_of_atoms": 0.078, "formation_energy_eV_per_atom": -0.512, "structure_is_from": "the Materials Project"}], "energy_above_that_mixture_meV_per_atom": 98}, "notes_on_the_results": {"notes": ["Only some starts reach its moments, and DFT often gives such a metal moments that the real one lacks, so this one's may not be real."]}, "run_times": {"relaxation_and_ground_state": ["The learned potential PET-MAD, first guess at the structure, which DFT may not use (9 atoms): 7 s on 4 vCPUs (Intel Xeon).", "r²SCAN single point, 7 runs (9 atoms): from 8 s (288 k-points, light settings) to 11 s (320 k-points, light settings) on 4 vCPUs (AMD EPYC), summing to 67 s.", "r²SCAN single point, 18 runs: from 6 s (9 atoms, 288 k-points, spin-polarised, light settings) to 1.8 min (18 atoms, 324 k-points, spin-polarised) on 16 vCPUs, summing to 6.3 min.", "r²SCAN relaxation, 5 runs: from 12 s (9 atoms, 240 k-points, 6 steps) to 82 s (9 atoms, 240 k-points, spin-polarised, 9 steps) on 16 vCPUs, summing to 3.5 min.", "r²SCAN single point with band energies (18 atoms, 324 k-points, bands at 236 k-points, spin-polarised): 58 s on 16 vCPUs (AMD EPYC).", "Together these used 3.0 vCPU-hours."]}}